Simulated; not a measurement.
{"material": "amorphous C₉₅Si₅ at 3.450 g/cm³", "nominal_atomic_percent": {"C": 95.0, "Si": 5.0}, "how_its_cells_were_made": "Learned potentials (NEPs) cooled 6 melts of about 100 atoms (starting temperature 6000 to 6200 K) at 13 to 210 K/ps, at the stated density. Of several coolings of each, the amorphous one of lowest energy was annealed by the learned potential PET-MAD. The amorphous ones were 6 from NEP89. VASP, in r²SCAN+rVV10 without spin, then relaxed each glass's atoms at 0 K. Springs hindered gas molecules from forming while it was hot. The density is an input. So fast a quench leaves far more dangling bonds than a real film has, and the composition may really crystallise or unmix.", "cell": "Number 1 of 6. One cell's values scatter about the glass's.", "atoms_in_the_cell": {"C": 95, "Si": 5}, "structure": {"method": "A learned potential's quench, last relaxed in r²SCAN+rVV10 by our DFT code.", "cubic_cell_side_angstrom": 8.512, "positions_angstrom": {"C": [[0.25, 6.85, 2.37], [0.48, 7.82, 6.08], [6.91, 0.4, 3.53], [0.59, 5.37, 4.84], [5.01, 1.13, 0.16], [6.69, 2.78, 8.4], [8.44, 0.37, 3.56], [0.27, 0.53, 6.99], [6.24, 0.51, 8.09], [0.75, 6.68, 3.9], [3.74, 1.85, 1.92], [3.99, 6.63, 5.67], [0.02, 2.8, 4.3], [0.37, 3.9, 8.27], [4.47, 8.12, 5.51], [2.59, 6.2, 1.62], [3.37, 5.32, 0.64], [5.29, 5.01, 2.39], [5.06, 3.48, 2.45], [7.72, 4.3, 1.67], [7.27, 8.46, 0.52], [3.77, 0.77, 6.38], [0.57, 8.32, 2.27], [5.92, 7.78, 7.31], [6.83, 5.29, 2.4], [1.57, 3.7, 7.38], [2.89, 5.8, 7.73], [4.34, 3.07, 1.22], [6.42, 7.47, 3.28], [7.76, 4.42, 3.15], [7.67, 1.46, 6.31], [7.45, 3.89, 7.68], [7.45, 3.86, 6.11], [4.91, 7.43, 3.14], [2.34, 1.41, 1.49], [0.92, 7.05, 8.44], [1.95, 7.71, 6.27], [2.24, 6.98, 3.95], [0.61, 4.28, 3.9], [7.85, 5.31, 5.68], [6.94, 1.63, 7.53], [4.46, 5.92, 3.34], [2.24, 7.2, 7.71], [2.49, 1.63, 8.3], [1.03, 6.18, 1.22], [2.54, 6.69, 5.36], [3.08, 7.63, 1.37], [6.82, 6.65, 7.87], [5.23, 6.96, 0.84], [0.03, 7.76, 4.64], [2.83, 3.12, 8.04], [3.16, 3.84, 0.78], [4.85, 4.58, 6.81], [4.16, 6.01, 7.04], [0.13, 8.38, 8.37], [3.35, 7.89, 8.36], [4.06, 2.51, 3.27], [7.29, 2.89, 1.35], [1.32, 2.74, 6.31], [0.5, 4.69, 1.02], [2.87, 5.86, 3.12], [1.53, 1.4, 6.98], [4.9, 1.46, 3.86], [7.23, 6.69, 2.19], [0.02, 2.04, 1.27], [2.34, 0.62, 5.99], [8.42, 0.59, 1.13], [2.18, 4.42, 3.52], [4.9, 5.5, 0.99], [4.26, 3.15, 7.26], [6.37, 2.65, 2.55], [5.12, 2.64, 8.48], [2.08, 1.11, 4.47], [5.93, 1.27, 2.78], [2.0, 4.99, 6.91], [4.27, 2.19, 6.03], [8.42, 2.72, 5.77], [2.17, 0.06, 2.13], [5.54, 2.01, 5.17], [4.67, 7.18, 7.95], [6.23, 3.42, 5.05], [1.17, 2.16, 2.19], [3.68, 0.74, 7.95], [5.93, 8.08, 5.84], [4.51, 7.85, 1.79], [6.58, 0.86, 5.34], [0.76, 1.62, 3.72], [1.79, 5.49, 5.7], [2.69, 8.48, 3.63], [7.11, 3.24, 3.76], [6.73, 7.14, 0.83], [4.22, 8.5, 4.04], [5.21, 4.54, 5.37], [4.86, 0.82, 1.64], [4.71, 5.65, 4.75]], "Si": [[1.8, 3.77, 1.95], [8.39, 6.37, 7.08], [6.08, 5.04, 8.05], [2.86, 2.86, 4.7], [6.92, 6.8, 4.91]]}}, "density": {"method": "It's an input.", "g_per_cm3": 3.45}, "pressure": {"method": "The static pressure at that density, in r²SCAN+rVV10 by our DFT code.", "known_error": "It was within 1.5 GPa of VASP's in 19 films. It depends on the quench, and isn't a prediction of a deposited film's stress.", "caution": "Some of these results are doubtful; see the notes after them.", "gpa": 15.1, "notes_on_the_results": {"caution": ["At this density the quenched network is strongly compressed, so the values below aren't those of a film that is free of stress."]}}, "thermal_conductivity": {"method": "Calculated by the harmonic theory of Allen and Feldman, in r²SCAN+rVV10 without spin, by our plane-wave PAW DFT code. That relaxed the cell's atoms again at its volume, to 0.003 eV/Å, and found its force constants by perturbation theory, at 500 eV and the k-point (¼, ¼, ¼). They were interpolated to 4×4×4 wavevectors, with the long-ranged forces of the Born charges. A mode's diffusivity sums its couplings to the others by the heat flux, and we gave that sum's delta function a Gaussian's standard deviation of 3.1 meV, which is four spacings of the lower half of the modes. The modes have Bose–Einstein statistics, and the structure is frozen at every temperature. Anharmonicity, the long free paths of sound waves, any electrons' heat and a film's interfaces are left out.", "known_error": "It failed its check, and can read far too low. For 17 films of silicon nitride, silicon and carbon at room temperature, it gave a median 0.7 of the measured value, and 0.4 to 1.0 for eight in ten. It told them apart no better than one constant does. Hydrogenated silicon came out at a third of the measured value, and a bulk diamond-like carbon at under a tenth. Three carbon films read 0.8 to 1.5 at room temperature, and 0.4 to 0.9 at 100 K.", "cautions": ["Some of these results are doubtful; see the notes after them."], "at_300_k_w_per_m_k": 2.32, "along_x_y_and_z_at_300_k_w_per_m_k": [2.33, 2.26, 2.36], "by_temperature_w_per_m_k": {"100 K": 0.45, "150 K": 0.909, "200 K": 1.41, "250 K": 1.89, "300 K": 2.32, "400 K": 2.98, "500 K": 3.43, "600 K": 3.73}, "notes_on_the_results": {"cautions": ["In this cell, halving or doubling the Gaussian changes the value at 300 K by 18%.", "In this cell, halving or doubling the Gaussian changes the value at 100 K by 54%."]}}, "dielectric_response": {"method": "Perturbation theory in r²SCAN+rVV10 by our DFT code, on a shifted 2×2×2 mesh, with the ions' part from the harmonic modes at Γ. One soft mode can dominate that part in a cell.", "known_error": "These weren't checked against measurements, and defect levels in a quenched cell's gap can inflate them. In 16 cells the electronic constant was a median 7% above that of a method in VASP, and the static one 11%.", "electronic_dielectric_constant": 8.64, "static_dielectric_constant": 9.7, "mean_born_charges_e": {"C": -0.15, "Si": 2.89}}, "run_times": ["r²SCAN+rVV10 relaxation, perturbation theory with a field and Allen–Feldman sums in our DFT code (100 atoms): 311 s on 16 vCPUs (AMD EPYC)."]}